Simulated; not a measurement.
{"formula": "CaGeP2", "space_group": "C2/c", "property": "relaxed structure and formation energy", "method": {"name": "r²SCAN", "program": "dft", "known_error": "On compounds other than oxides and halides in our tests, it missed measured formation enthalpies by 0.06 eV per atom and volumes by 1.6% on average. Its competing phases and elements may have used any of our builds. Put on one zero, their energies agreed within 0.13 meV per atom in nine of ten, but about one magnetic run in fifty ended in another state."}, "notes": ["The hull is built from a list of measured and predicted phases of these elements, in the same method. Most of those were relaxed by a learned potential and then loosely by DFT, which in a few left the potential's cell as it was.", "A label such as Ca1 counts that element's sites, in the structure's order.", "The formation energy is relative to fcc Ca, diamond Ge and black P (measured enthalpies usually start from red P or else from white P, which lies higher).", "The gap in r²SCAN is typically 20 to 30% too narrow, by our tests."], "values": {"formation_energy_eV_per_atom": -0.651, "energy_above_hull_meV_per_atom": 75, "cohesive_energy_eV_per_atom": 3.83, "band_gap_eV": 1.14, "gap_is_direct": true, "least_direct_gap_eV": 1.14, "density_g_per_cm3": 3.23, "volume_Å3_per_atom": 22.47, "magnetic_order": "none", "dimensions_of_bonding": 3, "is_polar": false, "nearest_neighbours_Å": {"Ge–P": 2.3, "Ca–P": 2.88}, "neighbours": {"Ca1": "7 P at 2.88 to 3.45 Å", "Ca2": "7 P at 2.97 to 3.26 Å", "Ge1 and Ge2": "4 P at 2.30 to 2.36 Å [GeP₄ tetrahedron, angles 97 to 120°]", "P1, P2 and P5": "2 Ge at 2.30 to 2.36 Å (98 to 108° apart) and 4 Ca at 2.88 to 3.45 Å", "P3 and P4": "2 Ge at 2.33 Å (103 to 105° apart) and 3 Ca at 2.89 to 3.10 Å"}, "shortest_distances_of_other_pairs_Å": {"Ca–Ge": 3.34, "Ge–Ge": 3.55, "Ca–Ca": 3.72}, "lowest_mixture_of_other_formulas": [{"formula": "Ca3Ge2P4", "space_group": "P2_1/c", "share_of_atoms": 0.45, "formation_energy_eV_per_atom": -0.944, "structure_is_from": "the Materials Project"}, {"formula": "CaP3", "space_group": "P-1", "share_of_atoms": 0.4, "formation_energy_eV_per_atom": -0.753, "structure_is_from": "the Materials Project"}, {"formula": "Ge", "share_of_atoms": 0.15}], "energy_above_that_mixture_meV_per_atom": 75}, "structure": {"cell": {"a": 10.515, "b": 10.273, "c": 13.557, "beta": 100.88}, "sites": [["Ca", "8f", 0.0074, 0.1672, 0.3886], ["Ca", "8f", 0.2036, 0.4598, 0.1255], ["Ge", "8f", 0.1019, 0.1858, 0.6522], ["Ge", "8f", 0.1411, 0.4385, 0.8458], ["P", "4e", 0, 0.4101, 0.25], ["P", "4e", 0, 0.9465, 0.25], ["P", "8f", 0.0143, 0.3445, 0.9501], ["P", "8f", 0.1818, 0.0351, 0.5504], ["P", "8f", 0.241, 0.197, 0.2424]], "relaxed_in": "r²SCAN", "before_relaxation": {"source": "a calculated one from the Alexandria database", "space_group": "C2/c", "cell": {"a": 10.581, "b": 10.307, "c": 13.592, "beta": 100.82}, "sites": [["Ca", "8f", 0.0072, 0.1679, 0.3887], ["Ca", "8f", 0.2062, 0.4588, 0.1275], ["Ge", "8f", 0.1016, 0.1862, 0.651], ["Ge", "8f", 0.1403, 0.4393, 0.8466], ["P", "4e", 0, 0.4068, 0.25], ["P", "4e", 0, 0.947, 0.25], ["P", "8f", 0.0099, 0.3499, 0.9516], ["P", "8f", 0.1787, 0.0311, 0.5492], ["P", "8f", 0.2404, 0.1973, 0.2416]]}}, "notes_on_the_results": {"notes": ["DFT reaches this structure both by itself and after a learned potential has taken the relaxation's first steps. No distortion of lower symmetry was looked for, except any that an order of spins or orbitals brings, so the crystal may be unstable against one.", "Through its 7 P, Ca1 shares faces with 3 Ca, edges with 3 Ca and 3 Ge, and corners with 2 Ca and 8 Ge. Through its 7 P, Ca2 shares faces with 2 Ca, edges with 3 Ca and 5 Ge, and corners with 6 Ca and 4 Ge. Through its 4 P, each Ge shares edges with 4 Ca, and corners with 6 Ca and 4 Ge (Ge–P–Ge 98 to 108°).", "Another structure of this formula, one built by analogy in space group I-42d, lies 13 meV per atom above the crystal.", "No moments survive from a start with parallel spins.", "The band gap is direct, at Γ."]}, "run_times": {"relaxation_and_ground_state": ["The learned potential PET-MAD, first guess at the structure, which DFT may not use (32 atoms): 13 s on 4 vCPUs (AMD EPYC).", "r²SCAN single point, 3 runs (32 atoms): from 14 s (50 k-points) to 17 s (16 k-points, spin-polarised) on 16 vCPUs (AMD EPYC), summing to 46 s.", "r²SCAN relaxation, 2 runs (32 atoms): 13 s (12 k-points, 5 steps) and 16 s (16 k-points, 6 steps) on 16 vCPUs.", "r²SCAN single point with band energies, 3 runs (32 atoms, 16 k-points): from 20 s (bands at 11 k-points) to 24 s (bands at 51 k-points) on 16 vCPUs (AMD EPYC), summing to 66 s.", "Together these used 38 vCPU-minutes."]}}